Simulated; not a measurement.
{"formula": "Hf(H2PO4)(PO4)·2H2O", "space_group": "P2_1", "property": "orbital make-up of the electronic states", "method": {"name": "r²SCAN+rVV10, with Löwdin's projections of the states", "program": "our DFT code", "known_error": "In our tests on 61 crystals, our DFT code and VASP agreed within 0.05 eV on a centre and 1 point on a share nine times in ten, but another choice of orbitals often changes a share by 10 to 60% of itself, and typically moves a centre by 0.1 eV, or by 0.3 for an early metal's d and 0.7 for a metal's p."}, "notes": ["Our DFT code projects the states on free atoms' orbitals, made orthogonal by Löwdin's method, and our own script averages over energy, so counts and shares are approximate.", "A shell's centre is the mean energy of the middle 80% of its filled states, over all its element's atoms, and its marks are the means around their 10% and 90% points. Its count includes its share of the bonds, so a formally empty shell has one too.", "What a shell has below the lowest energy that is counted, as in the 2s bands of N, O and F, is left out, so its count can be short.", "Energies are from the valence-band top, and states are counted down to −12 eV. A shell may have gaps between its marks, so its centre is a mean and needn't be a level. Weight in a distant band can pull a mark far out, and the centre too.", "The shares of the highest filled and the lowest empty state are means over any states that are degenerate with them. Those within 0.3 eV can differ, since a flatter band nearby can outweigh that state.", "The rest of the states lies in shells that aren't named, such as most elements' outer s, or in no orbital, as between the atoms. Most metals' empty p shells aren't projected on, so their neighbours' counts and shares take in part of that weight.", "These states are calculated without spin–orbit coupling, which would split Hf 5d.", "The remaining notes are on the crystal's structure and ground state.", "The gap in r²SCAN+rVV10 is typically 20 to 30% too narrow, by our tests."], "values": {"filled_shells": {"Hf 5d": {"electrons_per_atom": 1.7, "centre_eV": -3.89, "lower_mark_eV": -7.2, "upper_mark_eV": -1.2}, "H 1s": {"electrons_per_atom": 0.4, "centre_eV": -6.63, "lower_mark_eV": -8.2, "upper_mark_eV": -3.6}, "P 3p": {"electrons_per_atom": 1.0, "centre_eV": -5.21, "lower_mark_eV": -7.3, "upper_mark_eV": -2.5}, "O 2p": {"electrons_per_atom": 5.0, "centre_eV": -2.96, "lower_mark_eV": -7.0, "upper_mark_eV": -0.6}}, "shares_within_0.3_eV_of_the_valence_band_top_percent": {"O 2p": 98, "Hf 5d": 1, "the rest": 1}, "shares_within_0.3_eV_of_the_conduction_band_bottom_percent": {"Hf 5d": 74, "O 2p": 9, "P 3p": 7, "H 1s": 2, "the rest": 8}, "shares_of_the_highest_filled_state_percent": {"O 2p": 99, "the rest": 1}, "shares_of_the_lowest_empty_state_percent": {"Hf 5d": 73, "P 3p": 8, "O 2p": 6, "H 1s": 3, "the rest": 9}}, "structure": {"cell": {"a": 5.355, "b": 6.568, "c": 12.217, "beta": 100.97}, "sites": [["Hf", "2a", 0.1819, -0.0028, 0.3701], ["H", "2a", -0.0567, 0.1453, 0.9717], ["H", "2a", 0.0057, 0.0756, 0.0953], ["H", "2a", 0.1091, 0.4045, 0.1289], ["H", "2a", 0.168, 0.5719, 0.2223], ["H", "2a", 0.3554, 0.074, 0.0399], ["H", "2a", 0.5158, 0.9059, 0.8141], ["P", "2a", 0.2453, 0.4961, 0.4421], ["P", "2a", 0.3802, 0.5879, 0.8069], ["O", "2a", 0.0827, 0.5003, 0.5322], ["O", "2a", 0.1129, 0.5022, 0.7727], ["O", "2a", 0.0661, 0.1637, 0.0418], ["O", "2a", 0.1855, 0.6821, 0.3651], ["O", "2a", 0.186, 0.3077, 0.3689], ["O", "2a", 0.2131, 0.5244, 0.1529], ["O", "2a", 0.3548, 0.8238, 0.7952], ["O", "2a", 0.4655, 0.5287, 0.9324], ["O", "2a", 0.4298, 0.0042, 0.259], ["O", "2a", 0.4733, -0.0029, 0.5027]], "relaxed_in": "r²SCAN+rVV10", "starting_structure": "a calculated one from the Materials Project"}, "ground_state": {"method": "r²SCAN+rVV10", "program": "our DFT code", "energy_above_hull_meV_per_atom": 12, "magnetic_order": "none"}, "run_times": {"this_property": ["Our DFT code, r²SCAN+rVV10 single point with density of states (38 atoms, 60 k-points, 495-point k-mesh for the density of states): 1.7 min on 16 vCPUs (AMD EPYC)."]}}